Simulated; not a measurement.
{"formula": "Cu5Sn2S7", "space_group": "Cc", "property": "Mössbauer parameters", "of": {"nucleus": "119Sn"}, "method": {"name": "r²SCAN", "program": "dft", "known_error": "In our tests its isomer shifts missed 27 measured ones by 0.12 mm/s on average, and its splittings were typically a quarter off, and too large for tin(II)."}, "notes": ["The parameters are for atoms at rest. Velocities are for the γ ray of 23.87 keV. The splitting has the sign of eQVzz, for the excited level's tabulated quadrupole moment Q of −132 mb (Stone, IAEA, INDC(NDS)-0833, 2021). A site's number counts its element's sites in the structure's order.", "The isomer shift is against CaSnO₃ or SnO₂, from the density at the nucleus by a straight line that is fitted to the measured shifts of 27 sites. How well it ranks similar crystals hasn't been tested.", "Spin–orbit coupling is left out, which can move the gradients at and beside Sn. In our tests it moved some heavy elements' by next to nothing, and Bi's in Bi₂Se₃ by over half."], "structure": {"cell": {"a": 16.946, "b": 6.56, "c": 9.842, "beta": 92.33}, "sites": [["Cu", "4a", 0, 0.1616, 0], ["Cu", "4a", 0.0732, 0.3243, 0.3551], ["Cu", "4a", 0.2153, 0.3343, 0.0663], ["Cu", "4a", 0.2872, 0.1664, 0.4236], ["Cu", "4a", 0.3571, 0.3329, 0.7808], ["Sn", "4a", 0.1483, 0.1573, 0.7034], ["Sn", "4a", 0.4241, 0.1663, 0.1317], ["S", "4a", 0.0354, 0.3404, 0.8082], ["S", "4a", 0.1046, 0.1868, 0.151], ["S", "4a", 0.1805, 0.343, 0.5], ["S", "4a", 0.2548, 0.166, 0.8771], ["S", "4a", 0.3147, 0.3433, 0.2304], ["S", "4a", 0.39, 0.1853, 0.5801], ["S", "4a", 0.4651, 0.3415, 0.9295]], "relaxed_in": "r²SCAN", "starting_structure": "a guess, made by putting other elements into another crystal's structure, and relaxing or resizing it with learned potentials"}, "values": {"sites": {"Sn1": {"isomer_shift_mm_per_s": 1.71, "quadrupole_splitting_mm_per_s": -0.78, "Vzz_1e21_V_per_m2": 9.37, "asymmetry": 0.12, "Vzz_axis": "towards a neighbouring S"}, "Sn2": {"isomer_shift_mm_per_s": 1.69, "quadrupole_splitting_mm_per_s": -0.73, "Vzz_1e21_V_per_m2": 8.77, "asymmetry": 0.05, "Vzz_axis": "towards a neighbouring S"}}, "mean_isomer_shift_mm_per_s": 1.7}, "ground_state": {"method": "r²SCAN", "program": "dft", "energy_above_hull_meV_per_atom": 11, "magnetic_order": "none"}, "notes_on_the_results": {"notes": ["By Löwdin's projections, Sn1's valence shell holds 1.26 s and 1.95 p electrons, of which the p orbital along the axis of Vzz holds 0.63 electrons, and the two across it 0.66 each on average; Sn2's valence shell holds 1.26 s and 1.96 p electrons, of which the p orbital along the axis of Vzz holds 0.63 electrons, and the two across it 0.66 each on average. These counts move charge from anions to cations, so they compare only between sites with like neighbours, and to about 0.03 electron. In our tests an imbalance of under 0.2 electron followed the gradient poorly. In a few test crystals an s electron was worth about +3.6 mm/s of shift, and a p electron −0.4.", "The remaining notes are on the crystal's structure and ground state.", "Another structure of this formula, a measured one (COD 7246218) in space group C2, lies 8 meV per atom below the crystal."]}, "run_times": {"this_property": ["r²SCAN single point with electric field gradients, 2 runs (28 atoms): 76 s (120 k-points) and 2.5 min (192 k-points) on 16 vCPUs (Intel Xeon).", "r²SCAN single point (28 atoms, 162 k-points): 83 s on 16 vCPUs (AMD EPYC).", "Together these used 82 vCPU-minutes."]}}